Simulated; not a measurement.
{"formula": "MgMoTeO6", "space_group": "P2_12_12", "property": "Pockels effect", "method": {"name": "r²SCAN perturbation theory for χ⁽²⁾, the Raman tensors and the Born charges, and r²SCAN+rVV10 finite displacements for the vibrations at Γ, in a clamped cell at 0 K and at low optical frequency", "program": "The DFT code, with our own scripts for combining those by Veithen, Gonze and Ghosez's formula", "known_error": "In our tests on ten bulk crystals with gaps over 1.5 eV in r²SCAN, a main entry was typically 16% from the measured one and 0.6 to 1.3 times it, but three or four times off against films of AlN and GaN, and other entries were rougher."}, "notes": ["r is in Voigt's notation, with x, y and z along a, b and c. Symmetry gives the entries that aren't listed, and all change sign in the inverted crystal.", "Each largest value is over all polarisations of the light and directions of the field. The field's sense, which isn't given, is the one that makes r positive, and its parts' signs follow that.", "A field E changes the refractive index n by −n³rE/2.", "A direction in square brackets is a lattice vector's.", "The values leave out spin–orbit coupling.", "The remaining notes are on the crystal's structure and ground state.", "In a wide-gap oxide of Ti, V, Nb, Ta, Mo or W, the gap in r²SCAN+rVV10 is typically 0 to 15% below the measured edge of absorption, by our tests."], "values": {"largest_r_pm_per_V": 4.15, "largest_n3r_pm_per_V": 32.6, "largest_n3r_over_the_permittivity_along_the_field_pm_per_V": 3.13, "of_the_largest_r": {"light_polarised": "at θ = 45° from z and φ = 0° from x", "field": "along b", "electrons_part_pm_per_V": 1.23, "ions_part_pm_per_V": 2.91, "clamped_permittivity_along_the_field": 21.0, "vibrations_that_give_most": [{"frequency_cm-1": 141, "part_pm_per_V": 1.78, "kinetic_energy": "76% on O and 14% on Te"}, {"frequency_cm-1": 226, "part_pm_per_V": 0.67, "kinetic_energy": "39% on O, 33% on Te and 25% on Mg"}]}, "of_the_largest_n3r": {"light_polarised": "at θ = 51° from z and φ = 17° from x", "field": "at θ = 80° from z and φ = 77° from x", "refractive_index": 2.006, "r_pm_per_V": 4.04, "electrons_part_pm_per_V": 1.23, "ions_part_pm_per_V": 2.81, "vibrations_that_give_most": [{"frequency_cm-1": 141, "part_pm_per_V": 1.6, "kinetic_energy": "76% on O and 14% on Te"}, {"frequency_cm-1": 226, "part_pm_per_V": 0.6, "kinetic_energy": "39% on O, 33% on Te and 25% on Mg"}]}, "of_the_largest_n3r_over_the_permittivity": {"light_polarised": "along [110]", "field": "along c", "refractive_index": 2.145, "r_pm_per_V": 2.06, "electrons_part_pm_per_V": 0.9, "ions_part_pm_per_V": 1.15, "clamped_permittivity_along_the_field": 6.48, "vibrations_that_give_most": [{"frequency_cm-1": 143, "part_pm_per_V": 0.65, "kinetic_energy": "42% on Mo, 33% on Te and 21% on O"}, {"frequency_cm-1": 355, "part_pm_per_V": 0.45, "kinetic_energy": "65% on O and 30% on Mg"}]}, "r_pm_per_V": {"r52": -4.15, "r41": -3.16, "r63": -2.06}, "electrons_parts_pm_per_V": {"r52": -1.23, "r41": -1.16, "r63": -0.91}, "ions_parts_pm_per_V": {"r52": -2.91, "r41": -2.01, "r63": -1.15}, "refractive_indices_for_light_polarised": {"along a": 2.11, "along b": 2.178, "along c": 1.866}}, "structure": {"cell": {"a": 5.02, "b": 5.255, "c": 8.816}, "sites": [["Mg", "2a", 0, 0, 0.0317], ["Mo", "2b", 0, 0.5, 0.6889], ["Te", "2b", 0, 0.5, 0.2465], ["O", "4c", 0.1492, 0.2831, 0.5721], ["O", "4c", 0.2233, 0.671, 0.1065], ["O", "4c", 0.2346, 0.1733, 0.2068]], "relaxed_in": "r²SCAN+rVV10", "starting_structure": "a measured one from the Crystallography Open Database"}, "ground_state": {"method": "r²SCAN+rVV10", "program": "dft", "energy_above_hull_meV_per_atom": 11, "magnetic_order": "none"}, "notes_on_the_results": {"notes": ["The electrons' response keeps r²SCAN's own gap, which is about 3.5 eV on its k-mesh, though a mesh can miss the band edges. The cell is clamped, as above its acoustic resonances, so the part that a piezoelectric strain adds is left out."]}, "run_times": {"this_property": ["r²SCAN DFPT Raman tensors and χ⁽²⁾ with their ground state (18 atoms, 18 k-points, 48-point k-mesh for the density and further k-points of its own for the field's response): 1.9 min on 16 vCPUs (AMD EPYC).", "r²SCAN+rVV10 finite-difference Γ-point phonons with their ground state (18 atoms, 48 k-points): 95 s on 16 vCPUs (AMD EPYC).", "r²SCAN DFPT permittivity and Born charges with their ground state (18 atoms, 48 k-points, further k-points of its own for the field's response): 19 s on 16 vCPUs (AMD EPYC).", "Together these used 61 vCPU-minutes."]}}